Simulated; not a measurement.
{"property": "capture of carriers at a defect's level", "host": "α-quartz SiO₂", "formula": "SiO2", "space_group": "P3_221", "defect": "As on a site of Si", "symbol": "As_Si", "level": "(0/-1)", "series": ["Capture at the levels of As_Si in α-quartz SiO₂", "Capture at the (0/-1) level of As_Si in α-quartz SiO₂, alone and with a neighbouring defect", "Capture at the (0/-1) level of defects on a site of Si in α-quartz SiO₂", "Capture at the (0/-1) level of As on a cation's site, in several hosts"], "method": "Every value is calculated by DFT, and not measured, in our plane-wave PAW DFT code. Each is under its method's name: the screened hybrid HSE06; DD-r²SCAN, which is r²SCAN with a share of 1/ε∞ = 0.417 of unscreened exact exchange; the middle-range hybrid HISS; or plain r²SCAN, whose gap is too narrow. The cell has 144 sites, on r²SCAN's lattice, with one mean-value k-point and smooth cutoffs centred on 510 eV (HSE06 and HISS) and 540 eV (DD-r²SCAN and r²SCAN). Each charge's start came from a search of many sites, shapes and spins in r²SCAN and HSE06, on an earlier build. HSE06 relaxed those starts. To find two states that a downhill path joins, one charge's structure is then given the other charge and relaxed. Each method relaxed both states at those spins, and followed each along the line through the minima, with closed shells kept unpolarised. Lower electronic states were searched for at both minima's structures, and not at the other points. The points take a looser SCF tolerance than the default, which moved a test's energy by under 0.2 meV. Where the carrier leaves its orbital on the defect, the difference of the two curves is extended as a straight line. Levels have Kumagai and Oba's correction (Phys. Rev. B 89, 195205), and count from that method's own band edges. The ions beyond the cell are added, as a second vibration that a point charge displaces, to the relaxation energies, Huang–Rhys factors, light, barriers and cross-sections. Cross-sections follow Alkauskas, Yan and Van de Walle (Phys. Rev. B 90, 075202), on each method's anharmonic curves. All take HSE06's electron–phonon coupling with the bands within 26 meV of the edge, uncorrected for the cell's charge, and a point charge's Sommerfeld factor at HSE06's harmonic mean mass. That analysis is by our own code. There is no spin–orbit coupling, dispersion term, vibrational entropy or narrowing of the gap by vibrations.", "lab_check": {"result": "This kind missed most of the marks that were set before it was compared with measurements. Only its levels passed. The figures are HSE06's, mostly for Si, Ge and GaN, and no gate oxide or silicon nitride was checked.", "levels": "Passed in HSE06 and DD-r²SCAN, and missed in the other two. 55 of 57 were found, and missed by 0.13 eV on average (10% of the gap), and by up to 0.67. DD-r²SCAN's missed by 0.13, HISS's by 0.18 and r²SCAN's by 0.28. Differences within a host missed by 0.14 eV, which is 90% of their mean size, though those over 0.2 eV had the right sign in 93% of pairs. The only three in oxides (Ga₂O₃ and ZnO) were all about 0.4 eV too shallow (34 to 71% of their depth). HSE06's gaps of GaN and AlN are 8% too narrow, and the other hybrids' 5 to 16% too wide. Oxides' gaps may be further off.", "relaxation_energies": "Missed. 20 were too large by 0.17 eV on average (53% of the measured mean), as an offset and not a factor, and the other hybrids' were larger still. In GaN about 0.07 eV of that comes from how the measured ones are defined. Changes within a host were good to 28%, and those over 0.1 eV had the right sign in 96% of pairs. Ten phonon energies were 37% too low, largely as they leave out the ions beyond the cell.", "light": "Missed. All 16 energies were too low, by 0.45 eV on average (17%; DD-r²SCAN's missed by 12% and HISS's by 11%) and by up to 1.3 in ZnO, though changes over 0.2 eV within a host all had the right sign. Ten widths in GaN were within 11% on average, but their order was unreliable.", "cross_sections": "Missed badly. 30 of 44 got a value. The 16 that release under three times their relaxation energy were off by a median factor of 10, and by up to 10⁵. The other 14 were off by a median factor of about 6,000, and by up to 10¹⁰ or more, nearly all too low, as were all 7 at attractive centres.", "barriers": "Missed. The cross-sections' own had a value for only 11, which missed by 0.02 eV on average, or as much as their size. Of the 16 classical barriers on the curves, 8 were under 0.1 eV, and the rest were 0.12 to 2.3 eV. So a high barrier or a small cross-section here doesn't show that the real capture is slow."}, "known_error": "A random sample, of 69 levels of 25 defects, was repeated in HSE06 in a cell about twice as large, at one k-point. In gaps over 2 eV the levels moved by 0.3% of the gap on average, the relaxation energies by 1.5% of their mean and the barriers by 5% of theirs. In narrower gaps those were 1.3%, 7% and 27%, the last mostly in a few cases. Cross-sections typically moved under twofold, but at worst by over 10⁵ (in Ge). By the later, fuller set of those repeats, about one in nine distances between the minima, and one in seven Huang–Rhys factors, moved by 10% or more. Searching 26 crossings in all coordinates changed their barriers by about 20% of their mean, and lowered 5 by over 0.1 eV. In a small cell, VASP's HSE06 repeated 172 sums of the two relaxation energies to 0.3% of their mean in the wider gaps, and to 0.5% in the narrower. In one more it ended in another electronic state, and was 55% higher. A barrier that rests on an extended curve is rough. Searching 61 defects again, with three times the random moves, found a lower state at 7 of their 183 stable charges (4%).", "definitions": "Q is the mass-weighted distance along the straight line from the higher charge's minimum (x = 0) to the lower's (x = 1). A charge's relaxation energy is its energy at the other's structure above its own minimum. Its phonon energy is from the cell's curvature along Q about that minimum, and its Huang–Rhys factor counts the phonons in its relaxation. A barrier on the curves is the least classical energy at which the two states meet, with the carrier at its band's edge. Tunnelling or a crossing off the line can make a real activation energy far lower, and a repulsive centre's field adds to it. Marcus's is (released − λ)²/4λ, for the mean relaxation energy λ, where the two are within twofold. A capture is inverted if it releases more than the final charge's relaxation energy. Light's energies are vertical ones, between the level and that band's edge. They're given where they lie in the gap and both charges keep the carrier on the defect, and don't show that it glows. A width is at half height, for a Gaussian. It takes one vibration along the line for all those in the cell, and so is narrower than they would give wherever soft and stiff ones both take part. A cross-section is for direct capture by many phonons alone, into one final structure, and is the coefficient over √(3kT/m), with the density-of-states mass. It leaves out capture through excited or hydrogen-like states, other vibrations, Auger capture and light, so a real one can be far larger. The carrier is taken to be in its band, though many oxides trap holes by themselves. A host's atom between the sites, with an empty site beside it, has sometimes just swung aside by about 1 Å, with its bonds whole. A small v is a vacancy.", "notes_with_values_in_HSE06_unless_they_name_another_method": ["Some of these results are doubtful; see the notes after them."], "band_gap_eV": {"HSE06": 7.82, "DD-r²SCAN": 10.58, "HISS": 8.97, "r²SCAN": 6.61}, "level_above_valence_band_eV": {"HSE06": 4.34, "DD-r²SCAN": 6.19, "HISS": 5.07, "r²SCAN": 3.48}, "distance_between_the_minima_u½Å": {"HSE06": 3.13, "DD-r²SCAN": 3.17, "HISS": 3.18, "r²SCAN": 3.12}, "longest_move_of_an_atom_Å": {"HSE06": 0.24, "DD-r²SCAN": 0.24, "HISS": 0.24, "r²SCAN": 0.24}, "part_of_each_relaxation_energy_from_ions_beyond_the_cell_eV": 0.33, "states": [{"charge": 0, "net_spin_μB": 1, "structure_in_HSE06": "One As lies on a 4-fold site of Si, with 4 O at 1.73 to 1.82 Å.", "relaxation_energy_eV": {"HSE06": 1.57, "DD-r²SCAN": 1.72, "HISS": 1.7, "r²SCAN": 1.48}, "phonon_energy_meV": {"HSE06": 32, "DD-r²SCAN": 34, "HISS": 33, "r²SCAN": 31}, "Huang_Rhys_factor": {"HSE06": 41.0, "DD-r²SCAN": 44.0, "HISS": 44.0, "r²SCAN": 40.0}}, {"charge": -1, "net_spin_μB": 0, "structure_in_HSE06": "One As lies 0.49 Å from a 4-fold site of Si, with 4 O at 1.80 to 1.96 Å.", "relaxation_energy_eV": {"HSE06": 1.83, "DD-r²SCAN": 2.02, "HISS": 2.0, "r²SCAN": 1.74}, "phonon_energy_meV": {"HSE06": 36, "DD-r²SCAN": 38, "HISS": 37, "r²SCAN": 35}, "Huang_Rhys_factor": {"HSE06": 44.0, "DD-r²SCAN": 47.0, "HISS": 47.0, "r²SCAN": 42.0}}], "electron_capture": {"reaction": "As_Si(0) + e⁻ → As_Si(-1)", "centre": "neutral", "energy_released_eV": {"HSE06": 3.48, "DD-r²SCAN": 4.39, "HISS": 3.9, "r²SCAN": 3.13}, "Marcus's_barrier_eV": {"HSE06": 0.47, "DD-r²SCAN": 0.85, "HISS": 0.57, "r²SCAN": 0.36}, "emitted_light_eV": {"HSE06": 1.65, "DD-r²SCAN": 2.37, "HISS": 1.9, "r²SCAN": 1.39}, "its_width_at_0_K_eV": {"HSE06": 0.72, "DD-r²SCAN": 0.76, "HISS": 0.76, "r²SCAN": 0.7}, "absorbed_light_that_frees_the_carrier_eV": {"HSE06": 5.05, "DD-r²SCAN": 6.1, "HISS": 5.6, "r²SCAN": 4.61}, "direct_multiphonon_cross_section_at_300_K_cm²": {"HSE06": 7.7e-18, "DD-r²SCAN": 1.1e-20, "HISS": 1.6e-18, "r²SCAN": 5.4e-17}, "its_range_among_the_hybrids_in_decades": 2.8, "in_HSE06": {"coupling_eV_per_u½Å": 0.048, "coupling_taken_at": "As_Si(-1)", "Sommerfeld_factor_at_300_K": 1.0, "coefficient_at_300_K_cm³_per_s": 1.3e-10, "cross_section_cm²": {"150 K": 2e-18, "450 K": 2.9e-17}, "its_activation_energy_near_300_K_eV": 0.07}}, "hole_capture": {"reaction": "As_Si(-1) + h⁺ → As_Si(0)", "centre": "attractive", "energy_released_eV": {"HSE06": 4.34, "DD-r²SCAN": 6.19, "HISS": 5.07, "r²SCAN": 3.48}, "barrier_on_the_curves_eV": {"DD-r²SCAN": "over 2.5", "HISS": "over 2.5"}, "Marcus's_barrier_eV": {"HSE06": 1.02, "DD-r²SCAN": "over 2.5", "HISS": 1.4, "r²SCAN": 0.54}, "emitted_light_eV": {"HSE06": 2.77, "DD-r²SCAN": 4.48, "HISS": 3.38, "r²SCAN": 2.0}, "its_width_at_0_K_eV": {"HSE06": 0.65, "DD-r²SCAN": 0.67, "HISS": 0.67, "r²SCAN": 0.63}, "absorbed_light_that_frees_the_carrier_eV": {"HSE06": 6.17, "DD-r²SCAN": 8.21, "HISS": 7.08, "r²SCAN": 5.21}, "doubts_on_the_cross_section": "An attractive centre often captures much faster through its hydrogen-like states.", "direct_multiphonon_cross_section_at_300_K_cm²": {"HSE06": 4e-24, "DD-r²SCAN": "under 1e-24", "HISS": "under 1e-24", "r²SCAN": 1.3e-19}, "in_HSE06": {"coupling_eV_per_u½Å": 0.016, "coupling_taken_at": "As_Si(0)", "Sommerfeld_factor_at_300_K": 63.0, "coefficient_at_300_K_cm³_per_s": 2.3e-17, "cross_section_cm²": {"150 K": 1.1e-24, "450 K": 2.7e-23}, "its_activation_energy_near_300_K_eV": 0.09}}, "agreement_between_methods": {"the_level_lies": {"in the gap's upper half": "HSE06, DD-r²SCAN, HISS and r²SCAN"}, "the_lower_barrier_on_the_curves_is": {"the electron's": "HSE06, DD-r²SCAN, HISS and r²SCAN"}, "the_electron's_capture_is": {"inverted": "HSE06, DD-r²SCAN, HISS and r²SCAN"}, "the_hole's_capture_is": {"inverted": "HSE06, DD-r²SCAN, HISS and r²SCAN"}, "range_of_λ_among_the_hybrids_as_percent_of_its_mean": 9}, "atoms_in_HSE06": {"orbital_that_takes_the_carrier": "By Löwdin's projections at x = 0.5 and one k-point, which can make like atoms differ, it has 42% on As1 (mostly s), 22% on O4 (mostly p) and 22% on O3 (mostly p), and 0% on the half of the atoms that is furthest from the defect.", "bonds_and_near_distances_that_change_most_Å_from_0_to_-1": ["O3–O4 3.56 → 3.91", "O4–As1 1.823 → 1.961", "O3–As1 1.820 → 1.951", "O2–As1 1.733 → 1.800", "O1–As1 1.732 → 1.799", "Si1–O4 1.618 → 1.576", "Si2–O3 1.618 → 1.576"], "columns": "atom | place at x = 0, in Å from the defect's middle | move to x = 1, in Å | moments at x = 0 and 1, in μB | Bader charges likewise", "nearest_atoms": ["As1 | 0.00 0.00 0.00 | -0.11 -0.19 0.01 | 0.39 0.00 | 2.40 1.96", "O1 | 1.58 0.41 0.57 | -0.06 -0.09 -0.01 | 0.04 0.00 | -1.45 -1.49", "O2 | -0.46 1.57 -0.56 | -0.05 -0.10 0.03 | 0.04 0.00 | -1.45 -1.49", "O3 | 0.44 -0.67 -1.63 | 0.15 0.10 -0.14 | 0.22 0.00 | -1.41 -1.53", "O4 | -0.82 0.01 1.63 | 0.00 0.18 0.17 | 0.22 0.00 | -1.41 -1.53", "Si1 | -2.40 0.09 1.94 | 0.02 0.08 0.06 | 0.02 0.00 | 3.33 3.32", "Si2 | 1.26 -2.03 -1.97 | 0.04 0.07 -0.06 | 0.02 0.00 | 3.33 3.32"]}, "curves_in_HSE06": {"columns": "x | Q in u½Å | the cell's energy in eV above its own minimum, of As_Si(0) | of As_Si(-1). Brackets mark a point that the curve leaves out, as one charge's electrons are changing their state there or before it, and a dash one that wasn't obtained.", "points": ["-1.81 | -5.67 | 2.554 | (6.505)", "-1.20 | -3.76 | 1.328 | (5.120)", "-0.73 | -2.30 | 0.566 | 3.822", "-0.34 | -1.06 | 0.130 | 2.535", "0.00 | 0.00 | 0.000 | 1.502", "0.25 | 0.78 | 0.076 | 0.867", "0.50 | 1.56 | 0.308 | 0.391", "0.75 | 2.35 | 0.697 | 0.098", "1.00 | 3.13 | 1.234 | 0.000", "1.30 | 4.06 | 2.050 | 0.137", "1.63 | 5.09 | 3.131 | 0.589", "1.98 | 6.18 | 4.442 | 1.381", "2.36 | 7.40 | (6.001) | 2.572"]}, "host_crystal": {"primitive_cell_Å": ["4.9192 0.0000 0.0000", "-2.4596 4.2602 0.0000", "0.0000 0.0000 5.4160"], "supercell_matrix": [[-2, 1, 0], [-2, -3, 0], [2, 1, 2]], "nearest_image_Å": 13, "means_over_directions_in_r²SCAN": {"optical_permittivity": 2.4, "static_permittivity": 4.5, "mean_longitudinal_optical_phonon_meV": 124}, "masses_of_one_band_and_valley_in_HSE06": {"electron": {"density_of_states": 0.49, "harmonic_mean": 0.49}, "hole": {"density_of_states": 4.2, "harmonic_mean": 3.0}}}, "notes_on_the_results": {"notes_with_values_in_HSE06_unless_they_name_another_method": ["As_Si(0) is never the lowest charge (a negative U), by at least 0.07 eV: +1 and -1 are equal at 4.40 eV from the valence band's edge.", "When the lowest As_Si(-1) was given a hole, it relaxed to a state 0.14 eV above the lowest As_Si(0).", "A level that involves a strongly relaxed state can depend on the cell. "]}, "run_times": ["HSE06 relaxation and search for lower electronic states in our DFT code, 4 runs (144 atoms): 17 to 20 s each on one H100.", "HSE06 in our DFT code: both charges' relaxations, the points of both curves, and the searches for lower electronic states (144 atoms): 115 s on one H100.", "HSE06 relaxation of the perfect supercell, and band edges in the primitive cell, in our DFT code (144 atoms): 15 s on one H200.", "HSE06 electron–phonon couplings with the band edges in our DFT code (144 atoms): 108 s on one H100.", "DD-r²SCAN in our DFT code: both charges' relaxations, the points of both curves, and the searches for lower electronic states (144 atoms): 273 s on one H100.", "DD-r²SCAN relaxation of the perfect supercell, and band edges in the primitive cell, in our DFT code (144 atoms): 14 s on one H200.", "HISS in our DFT code: both charges' relaxations, the points of both curves, and the searches for lower electronic states (144 atoms): 159 s on one H100.", "HISS relaxation of the perfect supercell, and band edges in the primitive cell, in our DFT code (144 atoms): 24 s on one H200.", "r²SCAN in our DFT code: both charges' relaxations, the points of both curves, and the searches for lower electronic states (144 atoms): 469 s on 32 vCPUs (AMD EPYC 9755).", "r²SCAN relaxation of the perfect supercell, and band edges in the primitive cell, in our DFT code (144 atoms): 10 s on 32 vCPUs (AMD EPYC)."]}